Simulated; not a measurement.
{"formula": "NaZnPSe4", "space_group": "I-4", "property": "spin–orbit splittings at the band edges", "method": {"name": "r²SCAN with spin–orbit coupling", "program": "dft", "known_error": "In our tests on 11 semiconductors with no atom heavier than tellurium, r²SCAN's split-off energies were typically 5% under the measured ones (in Carrier and Wei, arXiv:cond-mat/0403409), while its gaps are usually too narrow, and its spin splittings have had only one test against measurement (Sakano et al., arXiv:1205.3005)."}, "notes": ["The bands, and so the gap, were made self-consistent with spin–orbit coupling, with no atom moved.", "Coordinates of k are in the reciprocal axes of the conventional cell.", "The remaining notes are on the crystal's structure and ground state.", "The gap in r²SCAN+rVV10 is typically 20 to 30% too narrow, by our tests."], "structure": {"cell": {"a": 6.505, "c": 8.923}, "sites": [["Na", "2a", 0, 0, 0], ["Zn", "2b", 0, 0, 0.5], ["P", "2c", 0, 0.5, 0.25], ["Se", "8g", 0.1897, 0.2623, 0.363]], "relaxed_in": "r²SCAN+rVV10", "starting_structure": "a calculated one, made by putting other elements into a structure from the Materials Project or the Crystallography Open Database and relaxing it with the learned potential PET-OMat"}, "values": {"r²SCAN_gap_without_the_coupling_eV": 2.3, "r²SCAN_gap_with_the_coupling_eV": 2.27, "valence_top_at": "near k = (0.42, 0.5, 0.33)", "conduction_bottom_at": "zone-boundary point k = (0, 0, 1)", "valence_spin_splitting_meV": 58, "conduction_spin_splitting_meV": 0, "conduction_spin_splitting_coefficient_α_eV_Å": "under 0.05"}, "ground_state": {"method": "r²SCAN+rVV10", "program": "dft", "energy_above_hull_meV_per_atom": 55, "magnetic_order": "none"}, "notes_on_the_results": {"notes": ["Without the coupling, neither edge is a threefold level that lies clear of the other bands, so no split-off energy is given.", "Spins at the valence edge: the band's two branches lie 58 meV apart. The edge is a valley away from the k-points at which time reversal makes them meet, so it has no linear coefficient. Of such points the band comes nearest to the edge at the zone-boundary point k = (0.5, 0.5, 0), 23 meV lower, near which its branches part by 2αk, with α of 0.17 eV Å along [0 0 1], 0.08 roughly along [1 0 0], and next to nothing at right angles to both.", "Spins at the conduction edge: the band's two branches lie within 1 meV of each other. Near the zone-boundary point k = (0, 0, 1) they have no splitting that is linear in k, or one with a coefficient under 0.05 eV Å. The fit gives about 0.048, which is too small to be resolved here."]}, "run_times": {"this_property": ["r²SCAN single point, 2 runs (7 atoms): 5 s (4×4×4 k-mesh) and 16 s (192 k-points) on 4 vCPUs.", "r²SCAN single point with band energies, 3 runs (7 atoms, 4×4×4 k-mesh): from 16 s (bands at 30 k-points) to 31 s (bands at 75 k-points) on 4 vCPUs (Intel Xeon), summing to 72 s.", "r²SCAN+SOC single point with band energies (7 atoms, 4×4×4 k-mesh, with a search for the band edges over many further k-points): 22 s on 16 vCPUs (Intel Xeon).", "Together these used 12 vCPU-minutes."]}}